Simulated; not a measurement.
{"formula": "LiV2(PO4)3", "space_group": "P2_1/c", "property": "a calculation that gave no result", "of": {"calculation": "magnetocrystalline anisotropy", "settings": {"functional": "r2SCAN", "self-consistent": false}}, "method": {"name": "magnetocrystalline anisotropy, for the crystal as relaxed in r²SCAN+U (U = 1 eV on V)", "program": "dft"}, "notes": ["The remaining notes are on the crystal's structure and ground state.", "A real form can lie above another if it is made at high pressure or temperature. DFT can also misrank two forms, as r²SCAN puts rutile above anatase, and hcp Co above bcc.", "r²SCAN+U can choose the wrong magnetic order, or give one to a crystal that really has none.", "A U can give moments to a compound with one d electron that really has none, as it does the metal SrVO₃, and VO₂, whose ions really pair."], "caution": "The crystal's structure or ground state is in some doubt; see the notes after the results.", "structure": {"cell": {"a": 8.327, "b": 8.551, "c": 14.331, "beta": 125.25}, "sites": [["Li", "4e", 0.0112, 0.2189, 0.3234], ["V", "4e", 0.1422, 0.5395, 0.3847], ["V", "4e", 0.3723, 0.5326, 0.12], ["P", "4e", 0.0358, 0.1131, 0.642], ["P", "4e", 0.25, 0.6181, 0.6466], ["P", "4e", 0.4601, 0.2473, 0.4915], ["O", "4e", 0.0079, 0.2294, 0.1834], ["O", "4e", 0.0811, 0.5104, 0.2324], ["O", "4e", 0.0935, 0.5754, 0.6681], ["O", "4e", 0.162, 0.5642, 0.9674], ["O", "4e", 0.1756, 0.5771, 0.5253], ["O", "4e", 0.1966, 0.1218, 0.6232], ["O", "4e", 0.2601, 0.1722, 0.933], ["O", "4e", 0.279, 0.7053, 0.1678], ["O", "4e", 0.3753, 0.6285, 0.4349], ["O", "4e", 0.4352, 0.5204, 0.7303], ["O", "4e", 0.4814, 0.189, 0.3985], ["O", "4e", 0.4839, 0.1219, 0.5728]], "relaxed_in": "r²SCAN+U (U = 1 eV on V)", "starting_structure": "a measured one from the Crystallography Open Database"}, "ground_state": {"method": "r²SCAN+U", "program": "dft", "energy_above_hull_meV_per_atom": 7, "magnetic_order": "ferromagnetic"}, "notes_on_the_results": {"notes": ["The anisotropy is not settled, since second variation couldn't be solved, and self-consistent runs alone aren't made for an order of so low a symmetry. The finest k-mesh has 24 points, with a smearing of 0.05 eV.", "The remaining notes are on the crystal's structure and ground state.", "Another structure of this formula, one from the Materials Project in space group R-3c, lies 6 meV per atom below the crystal."]}, "run_times": {"this_calculation": ["r²SCAN single point with force-theorem magnetic anisotropy, stopped by an error (72 atoms, 12 k-points, spin-polarised): 3.8 min on 16 vCPUs (Intel Xeon).", "r²SCAN single point, 2 runs (72 atoms, spin-polarised): 64 s (12 k-points) and 1.9 min (24 k-points) on 16 vCPUs (AMD EPYC).", "pymatgen, Ewald sums of magnetic dipoles: 1 s on 4 vCPUs (AMD EPYC).", "Together these used 1.8 vCPU-hours."]}}